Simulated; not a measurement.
{"formula": "Ba2(PO4)I", "space_group": "P2_1/c", "property": "orbital make-up of the electronic states", "method": {"name": "r²SCAN, with Löwdin's projections of the states", "program": "our DFT code", "known_error": "In our tests on 61 crystals, our DFT code and VASP agreed within 0.05 eV on a centre and 1 point on a share nine times in ten, but another choice of orbitals often changes a share by 10 to 60% of itself, and typically moves a centre by 0.1 eV, or by 0.3 for an early metal's d and 0.7 for a metal's p."}, "notes": ["Our DFT code projects the states on free atoms' orbitals, made orthogonal by Löwdin's method, and our own script averages over energy, so counts and shares are approximate.", "A shell's centre is the mean energy of the middle 80% of its filled states, over all its element's atoms, and its marks are the means around their 10% and 90% points. Its count includes its share of the bonds, so a formally empty shell has one too.", "What a shell has below the lowest energy that is counted, as in the 2s bands of N, O and F, is left out, so its count can be short.", "Energies are from the valence-band top, and states are counted down to −12 eV, or −17 for Ba 5p. A shell may have gaps between its marks, so its centre is a mean and needn't be a level. Weight in a distant band can pull a mark far out, and the centre too.", "The shares of the highest filled and the lowest empty state are means over any states that are degenerate with them. Those within 0.3 eV can differ, since a flatter band nearby can outweigh that state.", "The empty d shell of Ba is projected on for the shares, and not for the counts.", "The d shell of Ba is wide enough to take in part of the neighbours' states, so its weight in the filled states can be too high.", "These states are calculated without spin–orbit coupling, which would split Ba 5p and I 5p.", "The remaining notes are on the crystal's structure and ground state.", "The gap in r²SCAN is typically 20 to 30% too narrow, by our tests.", "With spin–orbit coupling a gap in r²SCAN is usually too narrow, so it needn't be nearer the real one than the gap without."], "caution": "Some of these results are doubtful; see the notes after them.", "values": {"filled_shells": {"Ba 5p": {"electrons_per_atom": 5.9, "centre_eV": -10.56, "lower_mark_eV": -10.9, "upper_mark_eV": -9.6}, "P 3p": {"electrons_per_atom": 1.0, "centre_eV": -4.63, "lower_mark_eV": -4.9, "upper_mark_eV": -3.4}, "O 2p": {"electrons_per_atom": 5.2, "centre_eV": -2.35, "lower_mark_eV": -5.4, "upper_mark_eV": -0.5}, "I 5p": {"electrons_per_atom": 5.7, "centre_eV": -0.59, "lower_mark_eV": -1.1, "upper_mark_eV": -0.1}}, "shares_within_0.3_eV_of_the_valence_band_top_percent": {"I 5p": 78, "O 2p": 17, "Ba 5d": 3, "the rest": 2}, "shares_within_0.3_eV_of_the_conduction_band_bottom_percent": {"Ba 5d": 35, "O 2p": 1, "I 5p": 1, "the rest": 62}, "shares_of_the_highest_filled_state_percent": {"I 5p": 91, "O 2p": 5, "Ba 5d": 3, "the rest": 1}, "shares_of_the_lowest_empty_state_percent": {"Ba 5d": 24, "O 2p": 1, "the rest": 75}}, "structure": {"cell": {"a": 9.455, "b": 9.275, "c": 8.887, "beta": 111.42}, "sites": [["Ba", "4e", 0.1588, 0.1923, 0.0398], ["Ba", "4e", 0.2492, 0.6724, 0.9503], ["P", "4e", 0.0374, 0.5559, 0.2376], ["O", "4e", 0.0654, 0.1023, 0.7064], ["O", "4e", 0.0954, 0.5828, 0.4225], ["O", "4e", 0.1166, 0.6658, 0.1644], ["O", "4e", 0.1368, 0.0843, 0.3326], ["I", "4e", 0.4956, 0.0788, 0.7559]], "relaxed_in": "r²SCAN", "starting_structure": "a calculated one from the Materials Project"}, "ground_state": {"method": "r²SCAN", "program": "our DFT code", "energy_above_hull_meV_per_atom": 0, "magnetic_order": "none"}, "notes_on_the_results": {"notes": ["The highest energy at which Ba 5p holds most of the states is −10.12 eV, and the next band begins 3.15 eV above that.", "The rest of the states lies in shells that aren't named, such as most elements' outer s, or in no orbital, as between the atoms. At the conduction-band bottom it is so large that the named shells are a poor description. Most metals' empty p shells aren't projected on, so their neighbours' counts and shares take in part of that weight.", "The remaining notes are on the crystal's structure and ground state.", "The ground state's band edges weren't searched for again with spin–orbit coupling, so its gap with that may be too wide."]}, "run_times": {"this_property": ["Our DFT code, r²SCAN single point with density of states, 2 runs (32 atoms, 3×3×3 k-mesh, 294-point k-mesh for the density of states): 2.1 to 2.4 min each on 16 vCPUs.", "Of these, the runs added for the analysis of the shells (methods run: r²SCAN) used 34 vCPU-minutes.", "Of these, the runs added for the analysis of the band edges (methods run: r²SCAN) used 38 vCPU-minutes.", "A calculation may also rest on runs that weren't added for it."]}}